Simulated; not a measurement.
{"formula": "Fe2O3", "space_group": "Pna2_1", "property": "effective masses", "method": {"name": "r²SCAN+U without spin–orbit coupling or phonons, as the bare bands' conductivity masses, averaged over each edge's carriers at 300 K", "program": "The DFT code and BoltzTraP2 26.3.1"}, "notes": ["A carrier's mass is the harmonic mean over directions.", "The distance to the next band is the least at one k-point, among the states within 0.1 eV of the edge.", "A density-of-states mass is that of one band with both spins which would hold as many carriers.", "The moments are held in their order, which a real crystal may have lost at 300 K. Another order, even of nearly the same energy, can halve or double a heavy mass.", "Values are capped at 50 mₑ. A heavier mass is only rough, and the interpolation's noise can make it far too light.", "These masses can depend strongly on the U, and with the same U two codes differed by a quarter in one of our tests. Real carriers in such a crystal may hop as small polarons, which are left out.", "Coordinates of k are in the reciprocal axes of the conventional cell.", "The remaining notes are on the crystal's structure and ground state.", "A real form can lie above another if it is made at high pressure or temperature. DFT can also misrank two forms, as r²SCAN puts rutile above anatase, and hcp Co above bcc.", "In our tests on oxides, the gap in r²SCAN with a U missed measured ones by 0.5 eV on average, and was about as often too wide as too narrow.", "r²SCAN+U can choose the wrong magnetic order, or give one to a crystal that really has none."], "caution": "Some of these results are doubtful; see the notes after them.", "values": {"electron_mass_mₑ": 12, "electron_masses_by_direction_mₑ": {"along a": 4.7, "along c": "over 50", "along b": "over 50"}, "electron_density_of_states_mass_mₑ": 7.4, "effective_density_of_conduction_states_at_300_K_per_cm3": 5e+20, "conduction_bottom_at": "Γ", "distance_to_the_next_conduction_band_of_its_spin_eV": 0.0, "distance_to_the_conduction_bottom_of_the_other_spin_eV": 0.12, "hole_mass_mₑ": 4.2, "hole_masses_by_direction_mₑ": {"along a": 3.6, "along b": 4.2, "along c": 5.0}, "hole_density_of_states_mass_mₑ": 3.9, "effective_density_of_valence_states_at_300_K_per_cm3": 1.9e+20, "valence_top_at": "near k = (0.4, 0, 0)", "distance_to_the_next_valence_band_of_its_spin_eV": 0.0, "distance_to_the_valence_top_of_the_other_spin_eV": 0.07}, "structure": {"cell": {"a": 5.096, "b": 8.803, "c": 9.523}, "sites": [["Fe", "4a", 0.185, 0.1493, 0], ["Fe", "4a", 0.1841, 0.4665, 0.2045], ["Fe", "4a", 0.1939, 0.8404, 0.1932], ["Fe", "4a", 0.1985, 0.1523, 0.4177], ["O", "4a", 0.0143, 0.0131, 0.5705], ["O", "4a", 0.0232, 0.6734, 0.0741], ["O", "4a", 0.0311, 0.3313, 0.0655], ["O", "4a", 0.1491, 0.8319, 0.8303], ["O", "4a", 0.1499, 0.5024, 0.8011], ["O", "4a", 0.152, 0.1616, 0.8045]], "relaxed_in": "r²SCAN+U (U = 2.5 eV on Fe)", "starting_structure": "a measured one from the Crystallography Open Database"}, "ground_state": {"method": "r²SCAN+U", "program": "dft", "energy_above_hull_meV_per_atom": 34, "magnetic_order": "ferrimagnetic"}, "notes_on_the_results": {"notes": ["Electrons, whose edge lies at Γ: 4.71 mₑ along a, 55 along c and 74 along b, with a harmonic mean of 12.3. Their density-of-states mass, that of one band with both spins which would hold as many carriers as all their valleys do, is 7.39 mₑ. At the edge's own wavevector, the next band of its spin lies 0.05 eV higher. Among the states within 0.1 eV of the edge, that vertical distance falls to zero. The other spin's edge lies about 0.12 eV higher.", "The remaining notes are on the crystal's structure and ground state.", "The crystal lies 34 meV per atom above another structure of this formula, a measured one (COD 2101167) in space group R-3c.", "A non-collinear magnetic order, of which none was calculated, is likely to be lower."], "on_the_method": {"known_error": "We have no test on magnets or on bands as narrow as its electrons' and holes', whose masses depend strongly on the functional and the U, and whose real carriers often hop as small polarons."}}, "run_times": {"this_property": ["r²SCAN+U single point with band energies, 8 runs (40 atoms, 90 k-points, spin-polarised): from 46 s (bands at 1 k-point) to 3.0 min (bands at 186 k-points) on 16 vCPUs (AMD EPYC), summing to 19 min.", "BoltzTraP2, band interpolation and Boltzmann transport (40 atoms, 29 bands, 354 irreducible k-points): 8 s on 4 vCPUs (Intel Xeon).", "Together these used 5.0 vCPU-hours."]}}